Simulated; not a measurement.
{"formula": "Ac2CuCoO6", "space_group": "C2/m", "property": "relaxed structure and formation energy", "method": {"name": "r²SCAN+U (U = 3 eV on Cu and 2.3 eV on Co)", "program": "dft", "known_error": "On oxides, oxysalts and halides of mono- and divalent Cu in our tests, each left out of the fit of its elements' energies, it missed measured formation enthalpies by 0.02 eV per atom on average."}, "notes": ["A learned potential took the relaxation's first steps, and DFT finished it. No distortion of lower symmetry was looked for, except any that an order of spins or orbitals brings, so the crystal may be unstable against one.", "The values with spin–orbit coupling rest on a further run, with no atom moved and the spins started along c. All the others leave it out.", "The hull is built from a list of measured and predicted phases of these elements, in the same method. Most of those were relaxed by a learned potential and then loosely by DFT, which in a few left the potential's cell as it was.", "The energies of the metals with a U, and of O₂, F₂ and Cl₂, each have a shift that is fitted to measured formation enthalpies.", "A label such as O1 counts that element's sites, in the structure's order.", "The formation energy is relative to Cu's fitted energy, Co's fitted energy, fcc Ac and O₂'s fitted energy.", "Our list of phases has no other structure of this formula, so none was compared.", "Actinium has no stable isotope, so this crystal is radioactive.", "In our tests on ten oxides and oxychlorides of divalent Cu, the gap in r²SCAN with a U missed measured ones by 0.4 eV on average, and was from 1.0 too narrow to 0.4 too wide.", "r²SCAN+U can choose the wrong magnetic order, or give one to a crystal that really has none.", "Where Cu is beyond divalent, the gap and the moments can be false: r²SCAN with a U gave both to LaCuO₃, whose films are paramagnetic metals (Wang et al., arXiv:2504.07369, 2025)."], "caution": "Some of these results are doubtful; see the notes after them.", "structure": {"cell": {"a": 9.546, "b": 5.614, "c": 5.621, "beta": 125.97}, "sites": [["Cu", "2a", 0, 0, 0], ["Co", "2d", 0, 0.5, 0.5], ["Ac", "4i", 0.25, 0, 0.7503], ["O", "4i", 0.2565, 0, 0.2797], ["O", "8j", 0.0118, 0.2493, 0.7625]], "relaxed_in": "r²SCAN+U (U = 3 eV on Cu and 2.3 eV on Co)", "before_relaxation": {"source": "a calculated one from the Alexandria database", "space_group": "C2/m", "cell": {"a": 9.635, "b": 5.564, "c": 5.612, "beta": 125.59}, "sites": [["Cu", "2a", 0, 0, 0], ["Co", "2d", 0, 0.5, 0.5], ["Ac", "4i", 0.25, 0, 0.7493], ["O", "4i", 0.2535, 0, 0.2855], ["O", "8j", 0.0157, 0.2557, 0.7594]]}}, "values": {"formation_energy_eV_per_atom": -2.421, "energy_above_hull_meV_per_atom": 0, "band_gap_eV": 0.2, "gap_is_direct": false, "least_direct_gap_eV": 0.93, "density_g_per_cm3": 9.16, "volume_Å3_per_atom": 12.19, "magnetic_order": "ferrimagnetic", "kind_of_order_is_decided_in_this_method": true, "net_moment_μB_per_formula_unit": 2.0, "formation_energy_with_spin_orbit_eV_per_atom": -2.416, "band_gap_with_spin_orbit_eV": 0.2, "dimensions_of_bonding": 3, "is_polar": false, "nearest_neighbours_Å": {"Co–O": 1.89, "Cu–O": 1.98, "Ac–O": 2.68}, "neighbours": {"Cu": "6 O (4 at 1.98 and 2 at 1.99 Å) [CuO₆ octahedron]", "Co": "6 O (2 at 1.89 and 4 at 1.99 Å) [CoO₆ octahedron]", "Ac": "12 O at 2.68 to 2.94 Å [AcO₁₂ cuboctahedron]", "O1": "1 Co at 1.89 Å, 1 Cu at 1.99 Å (Co–O–Cu 172°) and 4 Ac (1 at 2.68, 2 at 2.81 and 1 at 2.94 Å)", "O2": "1 Cu at 1.98 Å, 1 Co at 1.99 Å (Cu–O–Co 175°) and 4 Ac (2 at 2.71, 1 at 2.83 and 1 at 2.84 Å)"}, "shortest_distances_of_other_pairs_Å": {"Cu–Ac": 3.41, "Co–Ac": 3.41, "Ac–Ac": 3.86, "Cu–Co": 3.86}, "lowest_mixture_of_other_formulas": [{"formula": "AcCoO3", "space_group": "C2/c", "share_of_atoms": 0.5, "formation_energy_eV_per_atom": -2.548, "structure_is_by_analogy": true}, {"formula": "AcCuO3", "space_group": "Pm-3m", "share_of_atoms": 0.5, "formation_energy_eV_per_atom": -2.279, "structure_is_by_analogy": true}], "energy_above_that_mixture_meV_per_atom": -8}, "notes_on_the_results": {"notes": ["Through its 6 O, Cu shares faces with 8 Ac, and corners with 6 Co. Through its 6 O, Co shares faces with 8 Ac, and corners with 6 Cu. Through its 12 O, Ac shares faces with 4 Cu, 4 Co and 6 Ac, and corners with 12 Ac.", "In its magnetic order, a distortion strains the crystal by up to 0.2% and shifts atoms by up to 0.09 Å, which is averaged out in the structure that is given.", "Occupations of the d shells' natural orbitals, out of 1 for each spin, with U = 2.3 eV on Co and 3 eV on Cu: Cu, majority 1.00, 0.99 × 2, 0.98 × 2 and minority 1.00 × 3, 0.60, 0.59; Co, majority 1.00 × 3, 0.96, 0.94 and minority 0.99, 0.44, 0.28, 0.16 × 2.", "The electrons with a U may settle in several states, and this is the lowest that a search found in this cell.", "The band gap is indirect, from the zone-boundary point k = (0, 0, 0.5) to the zone-boundary point k = (1, 0, 0). Both edges of the gap belong to the majority spin. The least direct gap within one spin lies at the zone-boundary point k = (0, 0, 0.5). Here k is in the reciprocal axes of the conventional cell."]}, "run_times": {"relaxation_and_ground_state": ["The learned potential PET-OMat, first guess at the structure, which DFT may not use (10 atoms): 8 s on 4 vCPUs (AMD EPYC).", "r²SCAN+U single point, 24 runs (10 atoms): from 20 s (180 k-points, light settings) to 7.0 min (100 k-points, spin-polarised) on 4 vCPUs, summing to 29 min.", "r²SCAN+U single point, 25 runs (spin-polarised): from 29 s (10 atoms, 192 k-points, light settings) to 13 min (20 atoms, 90 k-points, light settings) on 16 vCPUs, summing to 2.1 h.", "r²SCAN+U single point, 2 runs (40 atoms, spin-polarised): 10 min (48 k-points, light settings) and 19 min (84 k-points) on 32 vCPUs (Intel Xeon).", "r²SCAN+U search for the lowest filling of the orbitals, 4 runs (10 atoms, 3×3×3 k-mesh, spin-polarised, light settings): 43 s to 4.0 min each on 4 vCPUs, summing to 6.8 min.", "r²SCAN+U relaxation, 11 runs (spin-polarised): from 1.9 min (10 atoms, 180 k-points, 3 steps) to 46 min (20 atoms, 90 k-points, 30 steps) on 16 vCPUs, summing to 2.3 h.", "r²SCAN+U relaxation (20 atoms, 168 k-points, spin-polarised, 26 steps): 2.1 h on 32 vCPUs (Intel Xeon).", "r²SCAN+U relaxation, with its SCF unconverged, 2 runs (spin-polarised): 2.4 min (10 atoms, 180 k-points) and 9.4 min (20 atoms, 168 k-points) on 16 vCPUs (Intel Xeon).", "r²SCAN+U relaxation, stopped by an error (10 atoms, 7×7×7 k-mesh, spin-polarised, 31 steps): 26 min on 16 vCPUs (Intel Xeon).", "r²SCAN+U relaxation, unconverged, 2 runs (spin-polarised, 30 steps): 34 min (20 atoms, 72 k-points) and 2.1 h (40 atoms, 84 k-points) on 16 vCPUs.", "r²SCAN+U single point, with its SCF unconverged (40 atoms, 84 k-points, spin-polarised): 21 min on 16 vCPUs (Intel Xeon).", "r²SCAN+U single point with band energies, 3 runs (10 atoms, spin-polarised): from 24 s (5×5×5 k-mesh, bands at 12 k-points) to 2.2 min (7×7×7 k-mesh, bands at 508 k-points) on 16 vCPUs (Intel Xeon), summing to 3.5 min.", "r²SCAN+U+SOC single point with band energies (10 atoms, 5×5×5 k-mesh, bands at 12 k-points): 3.8 min on 16 vCPUs (Intel Xeon).", "Together these used 215 vCPU-hours."]}}